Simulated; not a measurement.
{"formula": "PbCO3", "space_group": "Pnma", "property": "relaxed structure and ground state", "method": {"name": "revPBE", "program": "dft", "in_general": "The crystal is relaxed with density functional theory in a plane-wave PAW code, using revPBE, a GGA functional, with spin. DFT starts from a learned potential's guess (PET-MAD or PET-OMat) where that lies near the starting structure, and from the starting structure too where the guess goes far. A few collinear magnetic orders are tried wherever a moment survives, and the relaxation keeps the starting symmetry unless such an order lowers it. All this is at 0 K, for perfectly ordered crystals, without zero-point energy, spin–orbit coupling, a Hubbard U or long-range dispersion forces.", "caveats": ["Spin–orbit coupling, which is left out, may narrow this gap. In our tests on 186 insulators with lead, pooled over methods from PBE and r²SCAN to hybrids and G₀W₀, it took 0.3 eV off the gap in the median, and up to 1.4."]}, "structure": {"cell": {"a": 6.515, "b": 5.295, "c": 8.597}, "sites": [["Pb", "4c", 0.2565, 0.25, 0.0834], ["C", "4c", 0.0855, 0.25, 0.7309], ["O", "4c", 0.0926, 0.25, 0.5788], ["O", "8d", 0.0878, 0.037, 0.8059]], "relaxed_in": "revPBE", "starting_structure": "a measured one from the Crystallography Open Database", "before_relaxation": {"space_group": "Pnma", "cell": {"a": 6.141, "b": 5.179, "c": 8.492}, "sites": [["Pb", "4c", 0.2456, 0.25, 0.083], ["C", "4c", 0.0872, 0.25, 0.7378], ["O", "4c", 0.0965, 0.25, 0.587], ["O", "8d", 0.0889, 0.0356, 0.814]]}}, "values": {"volume_Å3_per_atom": 14.83, "density_g_per_cm3": 5.98, "formation_energy_eV_per_atom": -1.288, "band_gap_eV": 3.38, "least_direct_gap_eV": 3.38, "magnetic_order": "none"}, "measured": ["Measured at an unlisted temperature: a = 6.141 Å, b = 5.179 Å and c = 8.492 Å (Chevrier et al., Zeitschrift für Kristallographie, 1992; COD 9008411). The relaxed volume is 9.8% larger. In the measured cell, the relaxed fractional coordinates put every atom within 0.08 Å of its measured place."], "notes_on_the_results": {"notes": ["Relaxed PbCO₃: space group Pnma, 20 atoms in the primitive cell, 14.83 Å³ per atom, 5.98 g/cm³", "Neighbours: Pb has 9 O at 2.60 to 2.87 Å. C has 3 O (2 at 1.30 and 1 at 1.31 Å). O1 has 1 C at 1.31 Å and 3 Pb (1 at 2.60 and 2 at 2.82 Å). O2 has 1 C at 1.30 Å and 3 Pb (1 at 2.65, 1 at 2.86 and 1 at 2.87 Å). The shortest Pb–C distance is 3.11 Å.", "Formation energy: −1.288 eV per atom, from fcc Pb (space group Fm-3m), graphite (space group P6_3/mmc) and O₂ molecules.", "Magnetism: no moments survive from a start with parallel spins.", "Band gap (revPBE): 3.38 eV, direct, at Γ. The valence bands are as high at the zone-boundary point k = (0.5, 0, 0), to within 0.01 eV. Spin–orbit coupling, which is left out, may narrow this gap. In our tests on 186 insulators with lead, pooled over methods from PBE and r²SCAN to hybrids and G₀W₀, it took 0.3 eV off the gap in the median, and up to 1.4. Here k is in the reciprocal axes of the conventional cell."]}, "run_times": {"this_calculation": ["revPBE single point (20 atoms, 36 k-points, spin-polarised): 11 s on 4 vCPUs (Intel Xeon).", "revPBE relaxation, 2 runs (20 atoms, 36 k-points): 12 s (2 steps) and 26 s (11 steps) on 4 vCPUs (Intel Xeon).", "revPBE relaxation (20 atoms, 120 k-points, 2 steps): 7 s on 16 vCPUs (Intel Xeon).", "revPBE single point with band energies (20 atoms, 36 k-points, bands at 72 k-points): 7 s on 16 vCPUs (AMD EPYC).", "revPBE single point with band energies (20 atoms, 36 k-points, bands at 15 k-points): 17 s on 4 vCPUs (Intel Xeon).", "Together these used 8.1 vCPU-minutes."]}}